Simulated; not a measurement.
{"formula": "Cu2Mn3Ti(PO4)6", "space_group": "P1", "property": "effective masses", "method": {"name": "r²SCAN+U without spin–orbit coupling or phonons, as the bare bands' conductivity masses, averaged over each edge's carriers at 300 K", "program": "The DFT code and BoltzTraP2 26.3.1"}, "notes": ["A carrier's mass is the harmonic mean over directions.", "The distance to the next band is the least at one k-point, among the states within 0.1 eV of the edge.", "A density-of-states mass is that of one band with both spins which would hold as many carriers.", "The moments are held in their order, which a real crystal may have lost at 300 K. Another order, even of nearly the same energy, can halve or double a heavy mass.", "Values are capped at 50 mₑ. A heavier mass is only rough, and the interpolation's noise can make it far too light.", "These masses can depend strongly on the U, and with the same U two codes differed by a quarter in one of our tests. Real carriers in such a crystal may hop as small polarons, which are left out.", "Coordinates of k are in the reciprocal axes of the conventional cell.", "The remaining notes are on the crystal's structure and ground state.", "r²SCAN binds monovalent Cu in oxides too weakly against divalent Cu and the metal, by about 0.1 eV for each Cu atom in our test against measurement. So it makes Cu₂O unstable against CuO and Cu, though the real one is stable.", "r²SCAN+U can choose the wrong magnetic order, or give one to a crystal that really has none.", "With a U, an order of the d orbitals can distort a crystal far more than it really does."], "caution": "Some of these results are doubtful; see the notes after them.", "structure": {"cell": {"a": 8.116, "b": 8.362, "c": 8.446, "alpha": 116.45, "beta": 92.67, "gamma": 118.23}, "sites": [["Cu", "1a", 0, 0, 0], ["Cu", "1a", 0.4876, 0.9843, 0.4869], ["Mn", "1a", 0.354, 0.2829, 0.6421], ["Mn", "1a", 0.6257, 0.6929, 0.3308], ["Mn", "1a", 0.8463, 0.2733, 0.1331], ["Ti", "1a", 0.1298, 0.6973, 0.8375], ["P", "1a", 0.0261, 0.7673, 0.2332], ["P", "1a", 0.2453, 0.5105, 0.4547], ["P", "1a", 0.4319, 0.198, 0.9504], ["P", "1a", 0.5567, 0.7819, 0.0241], ["P", "1a", 0.7261, 0.4535, 0.5061], ["P", "1a", 0.9483, 0.2026, 0.7446], ["O", "1a", 0.0221, 0.4374, 0.8208], ["O", "1a", 0.0511, 0.8132, 0.0711], ["O", "1a", 0.0919, 0.3476, 0.2555], ["O", "1a", 0.1045, 0.1632, 0.6823], ["O", "1a", 0.1743, 0.6231, 0.603], ["O", "1a", 0.2231, 0.0033, 0.9129], ["O", "1a", 0.2236, 0.9103, 0.3891], ["O", "1a", 0.2972, 0.3803, 0.4987], ["O", "1a", 0.3884, 0.798, 0.9603], ["O", "1a", 0.4187, 0.6925, 0.4455], ["O", "1a", 0.4386, 0.176, 0.7595], ["O", "1a", 0.4476, 0.3959, 0.0933], ["O", "1a", 0.5445, 0.8009, 0.2123], ["O", "1a", 0.5474, 0.589, 0.8778], ["O", "1a", 0.5536, 0.2723, 0.5178], ["O", "1a", 0.5918, 0.1658, 0.0041], ["O", "1a", 0.6701, 0.5791, 0.4603], ["O", "1a", 0.7514, 0.0557, 0.5879], ["O", "1a", 0.7645, 0.9835, 0.0693], ["O", "1a", 0.7983, 0.3376, 0.3592], ["O", "1a", 0.8782, 0.8178, 0.3031], ["O", "1a", 0.8804, 0.6153, 0.7024], ["O", "1a", 0.9266, 0.1631, 0.9101], ["O", "1a", 0.9462, 0.5295, 0.1484]], "relaxed_in": "r²SCAN+U (U = 1.7 eV on Mn and 1.4 eV on Ti)", "starting_structure": "a calculated one from the Materials Project"}, "values": {"electron_mass_mₑ": 4.8, "electron_masses_by_direction_mₑ": {"along b": 1.8, "at 12° from [10−1]": 22, "at 10° from [111]": "over 50"}, "electron_density_of_states_mass_mₑ": 5.8, "effective_density_of_conduction_states_at_300_K_per_cm3": 3.5e+20, "conduction_bottom_at": "zone-boundary point k = (0.5, −0.5, 0.5)", "distance_to_the_next_conduction_band_of_its_spin_eV": 0.41, "distance_to_the_conduction_bottom_of_the_other_spin_eV": 1.76, "hole_mass_mₑ": 8.1, "hole_masses_by_direction_mₑ": {"at 19° from [111]": 3.4, "at 23° from [10−1]": 25, "at 14° from b": 28}, "hole_density_of_states_mass_mₑ": 5.7, "effective_density_of_valence_states_at_300_K_per_cm3": 3.4e+20, "valence_top_at": "zone-boundary point k = (0.5, −0.5, 0)", "distance_to_the_next_valence_band_of_its_spin_eV": 0.08, "distance_to_the_valence_top_of_the_other_spin_eV": 0.63}, "ground_state": {"method": "r²SCAN+U", "program": "dft", "energy_above_hull_meV_per_atom": 49, "magnetic_order": "ferrimagnetic", "kind_of_order_is_decided_in_this_method": false}, "notes_on_the_results": {"notes": ["The conduction band comes within 0.02 eV of its bottom at the zone-boundary point k = (0.5, −0.5, 0) too.", "Electrons, whose edge lies at the zone-boundary point k = (0.5, −0.5, 0.5): 1.75 mₑ along b, 21.9 at 12° from [10−1] and 95 at 10° from [111], with a harmonic mean of 4.79. Their band comes within 0.02 eV of that edge at the zone-boundary point k = (0.5, −0.5, 0), where the gap counts as direct. Their density-of-states mass, that of one band with both spins which would hold as many carriers as all their valleys do, is 5.80 mₑ. At the edge's own wavevector, the next band of its spin lies 0.56 eV higher. Among the states within 0.1 eV of the edge, that vertical distance falls to about 0.41 eV. The other spin's edge lies about 1.76 eV higher.", "HSE06 puts the conduction bottom at zone-boundary point k = (0, 0.5, 0), so the electrons' masses may differ from these.", "The gap of these bands, 0.51 eV, is well under HSE06's, 2.10, but HSE06 can overstate the gaps of such compounds, so either may be the nearer.", "The real crystal may be a metal, without these band edges.", "The remaining notes are on the crystal's structure and ground state.", "The crystal's relaxation began in space group R3 with 36 atoms in the primitive cell, and didn't keep that symmetry.", "The magnetic order is undecided, since the lowest states are too close to rank with confidence.", "The gap depends on the order: in r²SCAN+U and on the same k-points, another state, with opposed spins and no net moment, has a gap that is 0.15 eV wider.", "The crystal has moments on Cu, which has no U, and in our tests on such compounds the gap in r²SCAN+U was typically a third of HSE06's."], "on_the_method": {"known_error": "We have no test on magnets or on bands as narrow as its electrons' and holes', whose masses depend strongly on the functional and the U, and whose real carriers often hop as small polarons."}}, "run_times": {"this_property": ["r²SCAN+U single point with band energies, 6 runs (36 atoms, 144 k-points, spin-polarised): from 2.1 min (bands at 7 k-points) to 7.6 min (bands at 320 k-points) on 16 vCPUs (AMD EPYC), summing to 26 min.", "BoltzTraP2, band interpolation and Boltzmann transport (36 atoms, 5 bands, 315 irreducible k-points): 6 s on 4 vCPUs (AMD EPYC).", "Together these used 7.0 vCPU-hours."]}}